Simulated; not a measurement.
{"formula": "C6H6CuN2O4", "space_group": "C2/c", "property": "orbital make-up of the electronic states", "method": {"name": "r²SCAN+rVV10, with Löwdin's projections of the states", "program": "our DFT code", "known_error": "In our tests on 61 crystals, our DFT code and VASP agreed within 0.05 eV on a centre and 1 point on a share nine times in ten, but another choice of orbitals often changes a share by 10 to 60% of itself, and typically moves a centre by 0.1 eV, or by 0.3 for an early metal's d and 0.7 for a metal's p."}, "notes": ["Our DFT code projects the states on free atoms' orbitals, made orthogonal by Löwdin's method, and our own script averages over energy, so counts and shares are approximate.", "A shell's centre is the mean energy of the middle 80% of its filled states, over all its element's atoms, and its marks are the means around their 10% and 90% points. Its count includes its share of the bonds, so a formally empty shell has one too.", "What a shell has below the lowest energy that is counted, as in the 2s bands of N, O and F, is left out, so its count can be short.", "Energies are from the valence-band top, and states are counted down to −12 eV. A shell may have gaps between its marks, so its centre is a mean and needn't be a level. Weight in a distant band can pull a mark far out, and the centre too.", "The shares of the highest filled and the lowest empty state are means over any states that are degenerate with them. Those within 0.3 eV can differ, since a flatter band nearby can outweigh that state.", "The rest of the states lies in shells that aren't named, such as most elements' outer s, or in no orbital, as between the atoms. Most metals' empty p shells aren't projected on, so their neighbours' counts and shares take in part of that weight.", "The remaining notes are on the crystal's structure and ground state.", "Another structure of this formula may hold other molecules, as an isomer does, and then isn't a form of the same compound.", "r²SCAN binds monovalent Cu in oxides too weakly against divalent Cu and the metal, by about 0.1 eV for each Cu atom in our test against measurement. So it makes Cu₂O unstable against CuO and Cu, though the real one is stable.", "Without a U, the gap in r²SCAN+rVV10 of a compound with moments on an open d shell can be several times too narrow.", "r²SCAN+rVV10 can choose the wrong magnetic order, or give one to a crystal that really has none."], "caution": "The crystal's structure or ground state is in some doubt; see the notes after the results.", "structure": {"cell": {"a": 11.298, "b": 7.539, "c": 8.48, "beta": 94.38}, "sites": [["Cu", "4c", 0.25, 0.25, 0], ["C", "8f", 0.0012, 0.1749, 0.4744], ["C", "8f", 0.1038, 0.0744, 0.4708], ["C", "8f", 0.1631, 0.4703, 0.2478], ["O", "8f", 0.1427, 0.4875, 0.885], ["O", "8f", 0.2201, 0.3311, 0.2141], ["N", "8f", 0.102, 0.1002, 0.9965], ["H", "8f", 0.0031, 0.3166, 0.4551], ["H", "8f", 0.1308, 0.4441, 0.6484], ["H", "8f", 0.1873, 0.1351, 0.4471]], "relaxed_in": "r²SCAN+rVV10", "starting_structure": "a measured one from the Crystallography Open Database"}, "values": {"filled_shells": {"Cu 3d": {"electrons_per_atom": 9.2, "centre_eV": -2.11, "lower_mark_eV": -4.6, "upper_mark_eV": -0.5}, "C 2p": {"electrons_per_atom": 2.3, "centre_eV": -6.07, "lower_mark_eV": -9.2, "upper_mark_eV": -2.4}, "O 2p": {"electrons_per_atom": 4.8, "centre_eV": -3.74, "lower_mark_eV": -7.9, "upper_mark_eV": -0.9}, "N 2p": {"electrons_per_atom": 3.2, "centre_eV": -5.47, "lower_mark_eV": -9.0, "upper_mark_eV": -2.5}, "H 1s": {"electrons_per_atom": 0.7, "centre_eV": -6.58, "lower_mark_eV": -9.6, "upper_mark_eV": -1.8}}, "shares_within_0.3_eV_of_the_valence_band_top_percent": {"Cu 3d": 52, "O 2p": 32, "N 2p": 6, "C 2p": 3, "H 1s": 1, "the rest": 5}, "shares_within_0.3_eV_of_the_conduction_band_bottom_percent": {"Cu 3d": 60, "O 2p": 17, "N 2p": 11, "C 2p": 2, "H 1s": 1, "the rest": 8}, "shares_of_the_highest_filled_state_percent": {"Cu 3d": 56, "O 2p": 29, "N 2p": 5, "C 2p": 3, "H 1s": 1, "the rest": 6}, "shares_of_the_lowest_empty_state_percent": {"Cu 3d": 61, "O 2p": 16, "N 2p": 12, "C 2p": 2, "H 1s": 2, "the rest": 8}}, "ground_state": {"method": "r²SCAN+rVV10", "program": "our DFT code", "energy_above_hull_meV_per_atom": 255, "magnetic_order": "antiferromagnetic"}, "notes_on_the_results": {"notes": ["The remaining notes are on the crystal's structure and ground state.", "Its volume ends 5% smaller than in the measured structure from which it began.", "Another structure of this formula, a measured one (COD 4308564) in space group C2/c too but with its atoms arranged differently, lies 10 meV per atom below the crystal."]}, "run_times": {"this_property": ["Our DFT code, r²SCAN+rVV10 single point with density of states (76 atoms, 36 k-points, 280-point k-mesh for the density of states, spin-polarised): 4.9 min on 16 vCPUs (Intel Xeon)."]}}